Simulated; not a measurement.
{"formula": "CaRuIrGe2", "space_group": "I-4m2", "property": "Bader charges", "method": {"name": "r²SCAN, with Bader's analysis of the density", "program": "our DFT code", "known_error": "In our tests on over 100 crystals, our DFT code's and VASP's mean charges of an element differed by 0.01 e in the median, and by about 0.3 e at most, in perchlorates, where our DFT code's match a calculation with all the electrons."}, "notes": ["A Bader charge is not an oxidation state: in a salt it's usually smaller, and in an alloy it also counts how the atoms share the space.", "Our own script averages the atoms' charges, and gives any maximum of the density on a bond between two like atoms of a non-metal or metalloid to those atoms.", "Electrons between the atoms, as in an electride, count as an atom's unless the density has a maximum there.", "The values leave out spin–orbit coupling."], "structure": {"cell": {"a": 4.218, "c": 10.112}, "sites": [["Ca", "2a", 0, 0, 0], ["Ru", "2c", 0, 0.5, 0.25], ["Ir", "2d", 0, 0.5, 0.75], ["Ge", "4e", 0, 0, 0.37]], "relaxed_in": "r²SCAN", "starting_structure": "a calculated one from the Open Quantum Materials Database"}, "values": {"mean_charges_e": {"Ca": 1.44, "Ru": -0.45, "Ir": -1.01, "Ge": 0.01}, "mean_basin_volumes_Å3": {"Ca": 13.4, "Ru": 19.4, "Ir": 22.6, "Ge": 17.3}}, "ground_state": {"method": "r²SCAN", "program": "our DFT code", "energy_above_hull_meV_per_atom": 0, "magnetic_order": "none"}, "run_times": {"this_property": ["Our DFT code, r²SCAN single point with Bader charges (5 atoms, 972 k-points): 15 s on 4 vCPUs (AMD EPYC)."]}}